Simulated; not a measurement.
{"film": "amorphous In–Ga–Zn oxide (In:Ga:Zn = 5:1:6)", "defect": "one added H", "method": "Plane-wave PAW DFT in VASP 6.6.1, with the potentials In_d, Ga_d_GW, Zn, O and H, at 450 eV, in a periodic amorphous cell of about 72 metal atoms, made self-consistent at the one k-point (¼, ¼, ¼). Each run begins with a rough one in PBEsol, which in a charged cell gives a BRMIX warning, as it starts from neutral atoms. Every run is a single point at a structure that r²SCAN relaxed in our DFT code, in a cell that a learned potential had quenched. A defect's structure is a minimum from a search about one site. It needn't be the lowest there, nor its charge the stable one. The cell has one defect for about 100 O, and a uniform background cancels any charge. Its O are matched to the perfect film's by the least movement, which also names any vacant site, and a distance from the defect is from the nearest of that site and its H. r²SCAN and LAK are meta-GGAs, and HSE06 is a screened hybrid. A shift is a core electron's binding energy, as XPS sees it, less its element's mean in the perfect cell. An initial-state shift has no hole, and is that of the depth of r²SCAN's 1s level, for the metals too. A shift with the hole comes from the cost in total energy of taking an electron from one atom's O 1s, In 3d, Ga 2p or Zn 2p shell and out of the cell, while the valence electrons relax, without spin, and the atoms and the other core electrons are held. That cost less the 1s level's depth is set against its mean over eight O, or two atoms of that metal, drawn at random from the perfect cell, and the difference is added to the initial-state shift. A defect's cell is aligned with the perfect one on the levels of the half of the atoms that lie furthest from the defect. The atoms described are any hydroxyl's O, the nearest metal to any H on metal and, where electrons are trapped, the nearby metal or pair of metals whose spheres gain most s electrons in r²SCAN. Beside an H, those must also match the metals that hold the electrons in our DFT code. If that leaves no O or no metal, the most changed one is added, which is that within 4 Å whose 1s level the defect moves most, up or down. In, Ga and Zn count as bonded to O within 2.65, 2.35 and 2.5 Å, and to H within 2.45, 2.2 and 2.25, and H to O within 1.3.", "film's_making": "The film is modelled by 7 cubic, periodic and stoichiometric cells of 162 atoms, with no surface and no hydrogen of their own. A learned potential cooled each from a melt, at 10 K/ps from 1,900 to 700 K, at no pressure. 1 more of this film's cells was dropped for beginning to crystallise. r²SCAN relaxed the cells to zero pressure, though a cube keeps a shear stress of about 1 GPa, and aged them: it put a vacancy (neutral, and +2) or a proton at each O, or a hydride beside each metal atom, relaxed, undid that and relaxed again, and kept any form that was over 0.04 eV lower with no O–O or metal–metal bond. A wider search can still find lower ones. A sputtered or ALD film isn't made so, and its structure may differ.", "known_errors": "An initial-state shift can have the wrong sign beside a defect: in our first 450 or so defects, r²SCAN's hole added 0.4 to 1.0 eV at a hydroxyl, and took 0.3 to 1.0 eV from a metal with trapped electrons, 0.2 ± 0.1 from a hydride's metal and 0.1 ± 0.2 from an O beside a vacancy. Beside a charged defect that was alone, with no free carriers, the shifts would be roughly 0.2 eV higher for each positive charge and lower for each negative one, which can be 100% of them, and that isn't added. The few drawn atoms leave the zero of the shifts with a hole unsure by about 0.04 eV, or 8% of a shift of 0.5 eV. In five defects' cells, a cutoff of 600 eV or four k-points moved r²SCAN's shifts by at most 0.01 eV, or 2% of their mean size. Between gases, such shifts were within about 5% of those of PySCF with all electrons, though each metal had only two or three gases. No larger cell was tried, and no second code has repeated a film.", "lab_check": "Against hydroxyls' measured O 1s shifts in eight crystalline hydroxides and oxyhydroxides, r²SCAN's were 14% (0.16 eV) off on average, mostly too small, which passes our bar of 25%. LAK's and HSE06's were 12% off. In amorphous InGaZnO₄, ZnGa₂O₄ and ZnAl₂O₄, seven separations of O 1s from a metal's line, less the same in that metal's own oxide, were 92% (0.23 eV) off in r²SCAN, which misses that bar, though the sources themselves scatter by 0.1 to 0.3 eV. The shifts of metal–metal bonds in GaSe and InSe had the right sign and were 33% too small, but are too few for a test. No shift at a vacancy or a hydride was checked.", "series": "XPS shifts: added H atoms in amorphous In–Ga–Zn oxide (In:Ga:Zn = 5:1:6)", "cell": {"name": "cell 1, site 138", "atoms_with_no_defect": "In30 Ga6 Zn36 O90", "side_Å": 12.66, "film's_density_g/cm³": 6.14}, "charge": "+1", "hydrogen_is": "a hydroxyl", "atoms_within_4_Å_of_the_defect_or_described_below,_by_their_numbers_in_this_cell,_xyz_in_Å": "H 162: 0.00 0.00 0.00; O 142: 0.55 -0.70 0.38; Zn 47: 0.91 -0.22 2.38; In 1: 2.35 -0.86 -1.08; In 26: -1.15 -2.20 1.14; O 123: 1.98 1.10 -1.64; In 14: 0.89 2.64 -0.72; O 106: -0.44 2.72 0.87; Zn 38: -2.10 1.78 0.89; O 90: -1.88 -2.21 -0.78; O 138: -0.82 2.12 -2.01; O 84: -3.08 0.50 -0.18; O 88: -0.75 -1.13 2.91; In 2: -0.96 -1.73 -2.56; O 152: 1.05 -1.94 -2.45; Zn 37: -2.55 1.22 -1.93; O 86: 1.48 1.51 2.77; O 108: -1.97 1.50 2.83; O 158: 2.63 -2.79 -0.10; O 156: 2.62 -1.14 2.61; O 93: -2.43 -0.41 -3.08", "atoms": [{"line": "O 1s of atom 142", "is": "a hydroxyl's O", "neighbours_(and_how_many_O_each_metal_has)": "Zn at 2.09 Å (4 O), In at 2.32 Å (6 O), In at 2.39 Å (5 O); H at 0.968 Å", "from_the_defect_Å": 0.97, "in_the_perfect_film": "Zn at 1.94 Å (4 O), In at 2.16 Å (6 O), In at 2.20 Å (5 O)", "moved_from_there_Å": 0.07, "initial-state_shift_in_r²SCAN_eV": 1.21, "of_which_the_change_from_the_perfect_film_eV": 1.54, "shift_with_the_hole_eV": {"r²SCAN": 1.94, "LAK": 2.13, "HSE06": 2.0}}, {"line": "Zn 2p of atom 38", "is": "the most changed metal within 4 Å", "neighbours": "O at 1.91, 1.93, 1.97 and 2.33 Å; nearest metal Zn at 2.84 Å", "from_the_defect_Å": 2.9, "in_the_perfect_film": "O at 1.89, 1.89 and 1.92 Å; nearest metal Zn at 2.96 Å", "moved_from_there_Å": 0.52, "initial-state_shift_in_r²SCAN_eV": 0.27, "of_which_the_change_from_the_perfect_film_eV": -0.34, "shift_with_the_hole_eV": {"r²SCAN": 0.15, "LAK": 0.15, "HSE06": 0.16}}], "other_atoms_within_4_Å": {"columns": "the atom (and its neighbours), its distance from the defect in Å, its initial-state shift in r²SCAN, and the change in that from the perfect film, in eV", "rows": ["Zn 47 (4 O) 2.56 -0.09 0.20", "In 1 (6 O) 2.73 0.23 0.14", "In 26 (5 O) 2.73 0.09 0.27", "O 123 (In3, was In4) 2.79 -0.05 -0.04", "In 14 (5 O) 2.88 -0.18 0.09", "O 106 (In2Zn) 2.89 -0.25 -0.01", "O 90 (In2Zn) 3.00 -0.02 0.18", "O 138 (InGaZn) 3.04 -0.16 -0.01", "O 84 (Zn4) 3.12 -0.01 -0.24", "O 88 (In2Zn2) 3.21 0.35 0.29", "In 2 (4 O) 3.24 0.15 0.12", "O 152 (In3Zn) 3.30 0.46 0.06", "Zn 37 (4 O) 3.43 -0.31 0.01", "O 86 (GaZn2) 3.49 -0.50 -0.05", "O 108 (In2Zn2) 3.76 -0.27 -0.08", "O 158 (InZn3) 3.83 0.04 0.06", "O 156 (In2Zn2) 3.87 0.10 0.08", "O 93 (InZn2) 3.95 0.15 0.09"]}, "initial-state_shifts_in_r²SCAN_of_the_cell's_89_O_other_than_a_hydroxyl's": {"mean_change_from_the_perfect_film_of_the_12_within_4_Å_eV": 0.03, "greatest_eV": {"here": 1.06, "at_the_same_sites_in_the_perfect_film": 1.07}, "number_over_+0.8_eV": {"here": 1, "at_the_same_sites_in_the_perfect_film": 1}}, "rough_addition_to_the_shifts_beside_the_defect_if_it_were_alone,_with_no_background_or_free_carriers,_as_a_point_charge_in_the_film's_calculated_static_permittivity_eV": 0.19, "mean_seconds_for_one_hole_on_16_vCPUs,_with_the_last_two_starting_from_r²SCAN's_orbitals": {"the start in PBEsol": 247, "r²SCAN": 410, "LAK": 520, "HSE06": 2626}, "run_times": ["r²SCAN ground state, with core levels and field gradients, in VASP, 2 runs (162 to 163 atoms): 489 to 756 s each on 16 vCPUs (AMD EPYC, Intel Xeon).", "single points with a core hole in r²SCAN, then LAK, then HSE06, in VASP, 2 runs (163 atoms): 3,566 to 4,042 s each on 16 vCPUs (AMD EPYC).", "LAK ground state, with core levels and field gradients, in VASP (163 atoms): 682 s on 16 vCPUs (Intel Xeon).", "HSE06 ground state, with core levels and field gradients, in VASP (163 atoms): 3,568 s on 16 vCPUs (AMD EPYC)."]}